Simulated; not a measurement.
{"formula": "Sr3N2", "space_group": "Ia-3", "property": "spin–orbit splittings at the band edges", "method": {"name": "r²SCAN with spin–orbit coupling", "program": "dft", "known_error": "In our tests on 11 semiconductors with no atom heavier than tellurium, r²SCAN's split-off energies were typically 5% under the measured ones (in Carrier and Wei, arXiv:cond-mat/0403409), while its gaps are usually too narrow, and its spin splittings have had only one test against measurement (Sakano et al., arXiv:1205.3005)."}, "notes": ["The bands, and so the gap, were made self-consistent with spin–orbit coupling, with no atom moved.", "The crystal has an inversion, which with time reversal keeps every level twofold, so no band's spins are split."], "caution": "Some of these results are doubtful; see the notes after them.", "values": {"r²SCAN_gap_without_the_coupling_eV": 0.71, "r²SCAN_gap_with_the_coupling_eV": 0.69, "valence_top_at": "Γ", "conduction_bottom_at": "Γ", "valence_spin_splitting_meV": 0, "valence_spin_splitting_coefficient_α_eV_Å": 0, "conduction_spin_splitting_meV": 0, "conduction_spin_splitting_coefficient_α_eV_Å": 0}, "structure": {"cell": {"a": 12.257}, "sites": [["Sr", "48e", 0.095, 0.1395, 0.6331], ["N", "8a", 0, 0, 0], ["N", "24d", 0.2933, 0, 0.25]], "relaxed_in": "r²SCAN", "starting_structure": "a calculated one from the Materials Project"}, "ground_state": {"method": "r²SCAN", "program": "dft", "energy_above_hull_meV_per_atom": 20, "magnetic_order": "none"}, "notes_on_the_results": {"notes": ["Without the coupling, the valence edge at Γ is a threefold level. With it, the second pair of levels there lies 32 meV lower than the first, and the third 32 meV lower. The closest fit to one threefold level has a split-off energy of 32 meV, with the reverse of the coupling's sign in p orbitals. That doesn't count as a value, since without the coupling another level lies only 79 meV beyond it, and may be among those pairs.", "Without the coupling, the conduction edge isn't a threefold level that lies clear of the other bands, so it gets no split-off energy.", "The remaining notes are on the crystal's structure and ground state.", "At its size, the gap in r²SCAN is typically 20 to 40% too narrow, by our tests, and can be under half the real one."]}, "run_times": {"this_property": ["r²SCAN+SOC single point with band energies (40 atoms, 3×3×3 k-mesh, with a search for the band edges over many further k-points): 31 s on 16 vCPUs (AMD EPYC)."]}}